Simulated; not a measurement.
{"formula": "Li4FeW2SbO12", "space_group": "P1", "property": "magnetic ground state among collinear orders", "method": {"name": "r²SCAN+U (U = 2.5 eV on Fe and 3 eV on W)", "program": "dft", "known_error": "On oxides and halides with a U in our tests, it told rightly whether a magnet has a net moment or is an antiferromagnet in 158 of 184, missed measured ordered moments by 0.3 μB on average, and gave an order to 10 of 11 that really have none. Its competing phases and elements may have used any of our builds. Put on one zero, their energies agreed within 0.13 meV per atom in nine of ten, but about one magnetic run in fifty ended in another state."}, "notes": ["The moments are spins alone, and a site's is that within a sphere whose radius is about 0.4 of its atom's shortest bond.", "A label such as O1 counts that element's sites, in the structure's order.", "The values with spin–orbit coupling rest on a further run, with no atom moved and the spins started along c. All the others leave it out.", "In our tests on oxides, the gap in r²SCAN with a U missed measured ones by 0.5 eV on average, and was about as often too wide as too narrow."], "caution": "Some of these results are doubtful; see the notes after them.", "values": {"magnetic_order": "antiferromagnetic", "kind_of_order_is_decided_in_this_method": true, "net_moment_μB_per_formula_unit": 0.0, "site_moments_μB": {"Fe": [3.96, -3.96], "O1": [0.09, -0.09], "O3": [0.09, -0.09], "O4": [0.07, -0.07], "O8": [0.1, -0.1], "O10": [0.06, -0.06], "O12": [0.05, -0.05]}, "with_spin_orbit": {"sizes_of_spin_moments_μB": {"Fe": 3.95}}, "without_it_on_the_same_k_points": {"sizes_of_spin_moments_μB": {"Fe": 3.96}}, "list_of_orders": [{"order": "the ground state's order (spins opposed in all of the Fe–Fe pairs at 5.08 Å, none at 5.38 Å and all at 7.40 Å)", "energy_meV_per_magnetic_atom": -18.9}, {"order": "spins opposed in none of the Fe–Fe pairs at 5.08 Å, all at 5.38 Å and all at 7.40 Å", "energy_meV_per_magnetic_atom": -18.8}, {"order": "spins opposed in none of the Fe–Fe pairs at 5.08 Å, all at 5.38 Å and 2/3 at 7.40 Å", "energy_meV_per_magnetic_atom": -14.2}, {"order": "spins opposed in all of the Fe–Fe pairs at 5.08 Å, none at 5.38 Å and 2/3 at 7.40 Å", "energy_meV_per_magnetic_atom": -14.2}, {"order": "parallel spins", "energy_meV_per_magnetic_atom": 0}]}, "structure": {"cell": {"a": 5.079, "b": 5.379, "c": 7.397, "alpha": 85.66, "beta": 89.96, "gamma": 89.91}, "sites": [["Li", "1a", 0, 0, 0], ["Li", "1a", 0.0065, 0.0018, 0.5267], ["Li", "1a", 0.5014, 0.3546, 0.9398], ["Li", "1a", 0.508, 0.4728, 0.5271], ["Fe", "1a", 0.0034, 0.4243, 0.728], ["W", "1a", 0.0099, 0.4199, 0.2268], ["W", "1a", 0.5009, 0.9072, 0.7297], ["Sb", "1a", 0.5077, 0.9124, 0.2308], ["O", "1a", 0.1247, 0.3923, 0.9845], ["O", "1a", 0.1883, 0.0954, 0.2888], ["O", "1a", 0.2029, 0.7246, 0.6578], ["O", "1a", 0.3152, 0.2051, 0.6652], ["O", "1a", 0.3195, 0.5902, 0.2898], ["O", "1a", 0.3771, 0.911, 0.9769], ["O", "1a", 0.6394, 0.8947, 0.4777], ["O", "1a", 0.674, 0.5943, 0.7771], ["O", "1a", 0.7061, 0.2131, 0.1497], ["O", "1a", 0.805, 0.087, 0.7789], ["O", "1a", 0.8224, 0.7159, 0.1572], ["O", "1a", 0.8798, 0.3923, 0.4606]], "relaxed_in": "r²SCAN+U (U = 2.5 eV on Fe and 3 eV on W)", "starting_structure": "a calculated one from the Alexandria database"}, "ground_state": {"method": "r²SCAN+U", "program": "dft", "energy_above_hull_meV_per_atom": 42}, "notes_on_the_results": {"notes": ["By their coarse meshes of k-points, the list's energies can be several meV off.", "Spins are opposed in all of the Fe–Fe pairs at 5.08 Å and in none at 5.38 Å. The spins form alternating (101) layers, 4.2 Å apart.", "This is the lowest state found from nine collinear starts. The list's distances and energies, per Fe, are from rougher runs with fewer k-points, on the structure relaxed from parallel spins. With the full k-points, and relaxed only where that promised a gain, this state lies 18.9 meV per Fe below parallel spins. Relaxing this order promised next to no gain, so its structure is the one to which the parallel start relaxed. The list leaves out further states, from −11.2 up."]}}